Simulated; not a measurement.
{"formula": "Fe4CoPtSi2", "space_group": "P-4m2", "property": "relaxed structure and formation energy", "method": {"name": "r²SCAN", "program": "dft", "known_error": "On magnetic metals in our tests, it missed measured formation enthalpies by 0.08 eV per atom and volumes by 2% on average. Its competing phases and elements may have used any of our builds. Put on one zero, their energies agreed within 0.13 meV per atom in nine of ten, but about one magnetic run in fifty ended in another state."}, "notes": ["A learned potential took the relaxation's first steps, and DFT finished it. No distortion of lower symmetry was looked for, except any that an order of spins or orbitals brings, so the crystal may be unstable against one.", "The values with spin–orbit coupling rest on a further run, with no atom moved and the spins started along c. All the others leave it out.", "The hull is built from a list of measured and predicted phases of these elements, in the same method. Most of those were relaxed by a learned potential and then loosely by DFT, which in a few left the potential's cell as it was.", "In our tests the cohesive energies of 22 transition metals missed by 0.4 eV per atom on average, and a compound carries its elements' errors in proportion.", "The states at the Fermi level are averaged over about 0.1 eV.", "A label such as Fe1 counts that element's sites, in the structure's order.", "Our list of phases has no other structure of this formula, so none was compared.", "r²SCAN puts the magnetic metals Cr, Fe and Co too low in energy beside many of their compounds, so one that has been made can seem unstable, most of all where that element is among its competing phases. In our tests, the formation energies of CoSb, Co₂P, Zr₂Co, HfCo₂, FeGe, FeSi and Cr₃Si lay about 0.1 to 0.2 eV per atom above measured ones, but those of Pt's alloys with Cr or Fe (CrPt₃, FePt, FePt₃ and Fe₃Pt) lay about as far below.", "r²SCAN can give a metal moments that are too large, or that the real one lacks, and can choose the wrong order."], "values": {"formation_energy_eV_per_atom": -0.328, "energy_above_hull_meV_per_atom": 37, "cohesive_energy_eV_per_atom": 5.13, "band_gap_eV": 0.0, "states_at_fermi_level_per_eV_per_atom": 0.21, "unenhanced_sommerfeld_coefficient_mJ_per_K2_per_mol_of_atoms": 0.49, "density_g_per_cm3": 9.44, "volume_Å3_per_atom": 11.73, "magnetic_order": "ferromagnetic", "kind_of_order_is_decided_in_this_method": true, "net_moment_μB_per_formula_unit": 11.01, "formation_energy_with_spin_orbit_eV_per_atom": -0.325, "band_gap_with_spin_orbit_eV": 0.0, "states_at_fermi_level_with_spin_orbit_per_eV_per_atom": 0.24, "dimensions_of_bonding": 3, "is_polar": false, "nearest_neighbours_Å": {"Fe–Co": 2.42, "Fe–Fe": 2.42, "Fe–Si": 2.44, "Pt–Si": 2.52}, "neighbours": {"Fe1": "4 Fe at 2.42 Å, 4 Si at 2.44 Å, 4 Co at 2.85 Å and 2 Pt at 2.88 Å", "Fe2": "4 Si at 2.52 Å, 4 Fe at 2.55 Å, 4 Pt at 2.85 Å and 2 Co at 2.88 Å", "Fe3": "4 Fe (2 at 2.42 and 2 at 2.55 Å), 2 Co at 2.42 Å, 2 Pt at 2.55 Å and 5 Si (1 at 2.70 and 4 at 2.85 Å)", "Co": "10 Fe (4 at 2.42, 4 at 2.85 and 2 at 2.88 Å) and 4 Si at 2.44 Å", "Pt": "4 Si at 2.52 Å and 10 Fe (4 at 2.55, 4 at 2.85 and 2 at 2.88 Å)", "Si": "9 Fe at 2.44 to 2.85 Å, 2 Co at 2.44 Å and 2 Pt at 2.52 Å"}, "shortest_distances_of_other_pairs_Å": {"Si–Si": 3.96}, "lowest_mixture_of_other_formulas": [{"formula": "Fe3Si", "space_group": "Pm-3n", "share_of_atoms": 0.436, "formation_energy_eV_per_atom": -0.217, "structure_is_from": "our own calculations"}, {"formula": "Fe3Co3Si2", "space_group": "R3m", "share_of_atoms": 0.333, "formation_energy_eV_per_atom": -0.383, "structure_is_from": "the Materials Project"}, {"formula": "Pt2Si", "space_group": "I4/mmm", "share_of_atoms": 0.173, "formation_energy_eV_per_atom": -0.769, "structure_is_from": "the Materials Project"}, {"formula": "Fe5Pt", "space_group": "Cmmm", "share_of_atoms": 0.058, "formation_energy_eV_per_atom": -0.16, "structure_is_from": "Alexandria"}], "energy_above_that_mixture_meV_per_atom": 37}, "structure": {"cell": {"a": 4.036, "c": 5.763}, "sites": [["Fe", "1a", 0, 0, 0], ["Fe", "1c", 0.5, 0.5, 0.5], ["Fe", "2g", 0, 0.5, 0.2309], ["Co", "1b", 0.5, 0.5, 0], ["Pt", "1d", 0, 0, 0.5], ["Si", "2g", 0, 0.5, 0.762]], "relaxed_in": "r²SCAN", "before_relaxation": {"source": "a calculated one from the Open Quantum Materials Database", "space_group": "P-4m2", "cell": {"a": 4.043, "c": 5.769}, "sites": [["Fe", "1a", 0, 0, 0], ["Fe", "1c", 0.5, 0.5, 0.5], ["Fe", "2g", 0, 0.5, 0.2285], ["Co", "1b", 0.5, 0.5, 0], ["Pt", "1d", 0, 0, 0.5], ["Si", "2g", 0, 0.5, 0.7625]]}}, "notes_on_the_results": {"notes": ["The formation energy is relative to ferromagnetic bcc Fe, ferromagnetic fcc Co (lower in r²SCAN than its usual form), fcc Pt and diamond Si.", "The Fe₃Si in the mixture lies 15 meV per atom below a measured form, which is in space group Fm-3m (COD 9015475)."]}, "run_times": {"relaxation_and_ground_state": ["The learned potential PET-OMat, first guess at the structure, which DFT may not use (8 atoms): 9 s on 4 vCPUs (AMD EPYC).", "r²SCAN single point, 19 runs (8 atoms): from 10 s (392 k-points, spin-polarised, light settings) to 45 s (490 k-points, spin-polarised, light settings) on 4 vCPUs, summing to 6.4 min.", "r²SCAN single point, 6 runs (16 atoms, spin-polarised): from 22 s (250 k-points, light settings) to 79 s (245 k-points, light settings) on 16 vCPUs (Intel Xeon), summing to 3.9 min.", "r²SCAN relaxation, 3 runs (spin-polarised): from 18 s (8 atoms, 392 k-points, 5 steps) to 59 s (16 atoms, 210 k-points, 6 steps) on 16 vCPUs (Intel Xeon), summing to 1.9 min.", "r²SCAN single point (8 atoms, 392 k-points, spin-polarised, light settings): 5.4 min on 4 vCPUs (Intel Xeon).", "r²SCAN single point with band energies (8 atoms, 864 k-points, bands at 205 k-points, spin-polarised): 37 s on 16 vCPUs (Intel Xeon).", "r²SCAN single point with band energies (8 atoms, 864 k-points, bands at 10 k-points, spin-polarised): 31 s on 4 vCPUs (Intel Xeon).", "r²SCAN single point with density of states (8 atoms, 245 k-points, 1,960-point k-mesh for the density of states, spin-polarised): 30 s on 16 vCPUs (Intel Xeon).", "r²SCAN+SOC single point with density of states (8 atoms, 245 k-points, 1,960-point k-mesh for the density of states): 21 s on 16 vCPUs (AMD EPYC).", "Together these used 2.8 vCPU-hours."]}}